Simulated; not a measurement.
{"formula": "K3LiZr2Te6", "space_group": "C2/m", "property": "orbital make-up of the electronic states", "method": {"name": "r²SCAN+rVV10, with Löwdin's projections of the states", "program": "our DFT code", "known_error": "In our tests on 61 crystals, our DFT code and VASP agreed within 0.05 eV on a centre and 1 point on a share nine times in ten, but another choice of orbitals often changes a share by 10 to 60% of itself, and typically moves a centre by 0.1 eV, or by 0.3 for an early metal's d and 0.7 for a metal's p."}, "notes": ["Our DFT code projects the states on free atoms' orbitals, made orthogonal by Löwdin's method, and our own script averages over energy, so counts and shares are approximate.", "A shell's centre is the mean energy of the middle 80% of its filled states, over all its element's atoms, and its marks are the means around their 10% and 90% points. Its count includes its share of the bonds, so a formally empty shell has one too.", "Energies are from the valence-band top, and states are counted down to −17 eV. A shell may have gaps between its marks, so its centre is a mean and needn't be a level. Weight in a distant band can pull a mark far out, and the centre too.", "The shares of the highest filled and the lowest empty state are means over any states that are degenerate with them. Those within 0.3 eV can differ, since a flatter band nearby can outweigh that state.", "The rest of the states lies in shells that aren't named, such as most elements' outer s, or in no orbital, as between the atoms. Most metals' empty p shells aren't projected on, so their neighbours' counts and shares take in part of that weight.", "These states are calculated without spin–orbit coupling, which would split Te 5p.", "The remaining notes are on the crystal's structure and ground state.", "Without spin–orbit coupling, a narrow gap in r²SCAN+rVV10 of a compound of Sb, Te, Hg or Tl can be too wide as well as too narrow.", "With spin–orbit coupling a gap in r²SCAN+rVV10 is usually too narrow, so it needn't be nearer the real one than the gap without."], "values": {"filled_shells": {"K 3p": {"electrons_per_atom": 6.0, "centre_eV": -14.15, "lower_mark_eV": -14.2, "upper_mark_eV": -14.1}, "Zr 4d": {"electrons_per_atom": 2.7, "centre_eV": null, "lower_mark_eV": null, "upper_mark_eV": -1.3}, "Te 5s": {"electrons_per_atom": 1.8, "centre_eV": -10.46, "lower_mark_eV": -11.0, "upper_mark_eV": -9.6}, "Te 5p": {"electrons_per_atom": 4.8, "centre_eV": -2.03, "lower_mark_eV": -3.4, "upper_mark_eV": -0.7}}, "shares_within_0.3_eV_of_the_valence_band_top_percent": {"Te 5p": 94, "Zr 4d": 4, "the rest": 2}, "shares_within_0.3_eV_of_the_conduction_band_bottom_percent": {"Zr 4d": 77, "Te 5p": 13, "Te 5s": 1, "the rest": 9}, "shares_of_the_highest_filled_state_percent": {"Te 5p": 98, "Zr 4d": 1, "the rest": 1}, "shares_of_the_lowest_empty_state_percent": {"Zr 4d": 71, "Te 5p": 12, "Te 5s": 1, "the rest": 16}}, "structure": {"cell": {"a": 7.45, "b": 12.922, "c": 8.4, "beta": 107.15}, "sites": [["K", "2a", 0, 0, 0], ["K", "4g", 0, 0.3394, 0], ["Li", "2d", 0, 0.5, 0.5], ["Zr", "4h", 0, 0.1679, 0.5], ["Te", "4i", 0.2216, 0, 0.699], ["Te", "8j", 0.2411, 0.3268, 0.7032]], "relaxed_in": "r²SCAN+rVV10", "starting_structure": "a calculated one from the Alexandria database"}, "ground_state": {"method": "r²SCAN+rVV10", "program": "our DFT code", "energy_above_hull_meV_per_atom": 0, "magnetic_order": "none"}, "notes_on_the_results": {"notes": ["Part of Zr 4d lies far down, among the s bands, which pull its lower mark down to −6.9 eV, and can pull its centre too, which comes out at −2.54 eV, so neither is given as a value.", "The highest energy at which K 3p holds most of the states is −14.04 eV, and the next band begins 2.65 eV above that."]}, "run_times": {"this_property": ["Our DFT code, r²SCAN+rVV10 single point with density of states (12 atoms, 48 k-points, 567-point k-mesh for the density of states): 55 s on 16 vCPUs (Intel Xeon)."]}}